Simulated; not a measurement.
{"formula": "Cs2GaTiBr6", "space_group": "Immm", "property": "refractive index and optical absorption", "method": {"name": "r²SCAN+U+rVV10 by independent particles, moved to HSE06's gap, without excitons, local fields, phonons or spin–orbit coupling", "program": "dft", "known_error": "We have no test on magnets, and in our tests on 54 other crystals with direct gaps over 1.2 eV, it missed the refractive index measured below the gap by 3% on average."}, "notes": ["In a magnet one shift for all transitions is crude, and those within an ion's own shell, which colour many such crystals, are missing.", "HSE06 can hold up moments and open a false gap in a compound that is really a metal, as many with one d electron or a mixed valence are.", "The onsets share the error of HSE06's gap. In our tests on 44 magnetic insulators of 3d metals, HSE06 missed the measured gap, mostly an edge of absorption, by 0.7 eV on average, and was usually too wide.", "The remaining notes are on the crystal's structure and ground state.", "In our tests on five chlorides and bromides, the gap in r²SCAN with a U was up to 1.5 eV too narrow.", "r²SCAN+U+rVV10 can choose the wrong magnetic order, or give one to a crystal that really has none.", "A U can give moments to a compound with one d electron that really has none, as it does the metal SrVO₃, and VO₂, whose ions really pair.", "With a U, an order of the d orbitals can distort a crystal far more than it really does."], "caution": "Some of these results are doubtful; see the notes after them.", "values": {"refractive_index_at_long_wavelengths": 2.04, "electronic_permittivity": 4.14, "refractive_index_at_589_nm": 2.18, "refractive_index_at_589_nm_by_polarisation": {"along a": 2.19, "along b": 2.18, "along c": 2.17}, "abbe_number": null, "onset_of_direct_absorption_at_1_per_μm_eV": 2.54, "onset_above_band_gap_eV": 0.14, "onset_of_direct_absorption_at_10_per_μm_eV": 3.3, "direct_absorption_at_589_nm_per_μm": 0, "efficiency_of_an_ideal_solar_cell_0.5_μm_thick_by_direct_absorption_percent": 11.1}, "structure": {"cell": {"a": 7.78, "b": 7.827, "c": 11.083}, "sites": [["Cs", "4i", 0, 0, 0.2506], ["Ga", "2b", 0, 0.5, 0.5], ["Ti", "2d", 0.5, 0, 0.5], ["Br", "4j", 0.5, 0, 0.2642], ["Br", "8n", 0.2336, 0.2645, 0]], "relaxed_in": "r²SCAN+U+rVV10 (U = 1.4 eV on Ti)", "starting_structure": "a calculated one from the Alexandria database"}, "ground_state": {"method": "r²SCAN+U+rVV10", "program": "dft", "energy_above_hull_meV_per_atom": 54, "magnetic_order": "antiferromagnetic"}, "notes_on_the_results": {"notes": ["Every transition is moved up by 0.73 eV, which makes the least direct gap 2.44 eV, as in HSE06. The band gap in HSE06 is 2.40 eV, and without phonons nothing is absorbed between the two.", "The transition across r²SCAN+U+rVV10's least direct gap is forbidden or nearly so: its Kane energy 2|p|²/m is under 0.01 eV. The first transition at that point whose mean Kane energy is 1 eV or more lies 0.73 eV higher.", "Some polarisation reaches 1 per μm at 2.49 eV, and at 2.64 eV all of them do, a spread of 0.15 eV. By axis, it is first reached at 2.64 eV along a, 2.53 eV along b and 2.49 eV along c.", "Up to 9 eV, the mean ε₂, smoothed by 0.1 eV, has 6 peaks, of which the lowest in energy and the most prominent are 0.80 at 2.8 eV, 3.5 at 3.5 eV, 4.6 at 4.2 eV and 3.1 at 6.8 eV.", "The mean index rises by 0.2022 from 656 to 486 nm, for an Abbe number of 5.8, which doesn't count, since the crystal absorbs at or near those wavelengths.", "Sunlight (AM1.5G) offers 7.5 mA/cm² above the band gap of 2.40 eV, of which a film 500 nm thick on a mirror, with no reflection at its front, absorbs 5.8. With only the radiative loss of a perfect absorber with that gap, a film's efficiency would be 11.1%.", "The order of its spins splits polarisations that the given structure makes alike, so the spread of the onsets is unsure, and the birefringence may owe something to that order.", "The remaining notes are on the crystal's structure and ground state.", "The crystal's structure is within 0.1 Å of space group Fm-3m.", "The crystal's relaxation began in space group Fm-3m with 10 atoms in the primitive cell, and didn't keep that symmetry.", "The spins lie 7.8 Å or more apart and hardly couple, so they would be paramagnetic at all but the lowest temperatures."]}, "run_times": {"this_property": ["HSE06 single point with band energies (20 atoms, 15 k-points, bands at 6 k-points, spin-polarised): 52 s on 32 vCPUs (Intel Xeon).", "r²SCAN+U+rVV10 single point with independent-particle optics (20 atoms, 64 k-points, 211 bands, k·p interpolation between the k-points, spin-polarised): 77 s on 16 vCPUs (AMD EPYC).", "r²SCAN+U+rVV10 single point with independent-particle optics (20 atoms, 64 k-points, 1 k-point for the optics, 50 empty bands, spin-polarised): 56 s on 16 vCPUs (Intel Xeon).", "Together these used 63 vCPU-minutes."]}}